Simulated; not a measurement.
{"formula": "KCeZnTe3", "space_group": "Cmcm", "property": "magnetic ground state among collinear orders", "method": {"name": "r²SCAN+rVV10", "program": "dft", "known_error": "On compounds of Ce, Yb and the actinides in our tests, it told rightly whether a magnet has a net moment or is an antiferromagnet in 29 of 41, and gave moments to 30 of 43 that have no magnetic order. Its competing phases and elements may have used any of our builds. Put on one zero, their energies agreed within 0.13 meV per atom in nine of ten, but about one magnetic run in fifty ended in another state."}, "notes": ["The moments are spins alone, and a site's is that within a sphere whose radius is about 0.4 of its atom's shortest bond.", "The values with spin–orbit coupling rest on a further run, with no atom moved and the spins started along c. All the others leave it out. A small change in Ce's spin doesn't show that the coupling matters little.", "r²SCAN leaves the 4f electron of trivalent Ce at the Fermi level, which can make an insulator a metal. A partly filled 4f shell has several states in r²SCAN, and a calculation can end in one that is up to 0.1 eV per atom above the lowest.", "The moment on Ce is the spin alone, without the orbital moment, which opposes the spin and is usually larger."], "caution": "Some of these results are doubtful; see the notes after them.", "structure": {"cell": {"a": 4.48, "b": 15.273, "c": 11.999}, "sites": [["K", "4c", 0, 0.251, 0.25], ["Ce", "4a", 0, 0, 0], ["Zn", "4c", 0, 0.5383, 0.25], ["Te", "4c", 0, 0.9307, 0.25], ["Te", "8f", 0, 0.363, 0.5698]], "relaxed_in": "r²SCAN+rVV10", "starting_structure": "a calculated one from the Open Quantum Materials Database"}, "values": {"magnetic_order": "antiferromagnetic", "kind_of_order_is_decided_in_this_method": false, "net_moment_μB_per_formula_unit": 0.0, "site_moments_μB": {"Ce": [1.05, -1.05]}, "with_spin_orbit": {"sizes_of_spin_moments_μB": {"Ce": 1.04}}, "without_it_on_the_same_k_points": {"sizes_of_spin_moments_μB": {"Ce": 1.05}}, "list_of_orders": [{"order": "the ground state's order (spins opposed in all of the Ce–Ce pairs at 4.48 Å, all at 6.00 Å and half at 7.96 Å)", "energy_meV_per_magnetic_atom": -72}, {"order": "spins opposed in all of the Ce–Ce pairs at 4.48 Å, half at 6.00 Å and half at 7.96 Å", "energy_meV_per_magnetic_atom": -72}, {"order": "spins opposed in all of the Ce–Ce pairs at 4.48 Å, none at 6.00 Å and half at 7.96 Å", "energy_meV_per_magnetic_atom": -71}, {"order": "spins opposed in none of the Ce–Ce pairs at 4.48 Å, all at 6.00 Å and all at 7.96 Å", "energy_meV_per_magnetic_atom": -71}, {"order": "parallel spins", "energy_meV_per_magnetic_atom": 0}]}, "ground_state": {"method": "r²SCAN+rVV10", "program": "dft", "energy_above_hull_meV_per_atom": 20}, "notes_on_the_results": {"notes": ["By their coarse meshes of k-points, the list's energies can be several meV off.", "The magnetic order is undecided, since the states that were compared may fill their orbitals differently. The values are for the one that ends lowest. Spins are opposed in all of the Ce–Ce pairs at 4.48 Å and in all at 6.00 Å. The spins form alternating (112) layers, 3.5 Å apart. The pairs that Te bridges at over 140° are Ce–Te–Ce at 6.00 Å (141°), all opposed.", "This is the lowest state found from ten collinear starts. The list's distances and energies, per Ce, are from rougher runs with fewer k-points, on the structure relaxed from parallel spins. With the full k-points, and relaxed only where that promised a gain, this state lies 72 meV per Ce below parallel spins. Relaxing this order promised next to no gain, so its structure is the one to which the parallel start relaxed. The list leaves out further states, from −71 up.", "In our runs on such 4f spins, the parallel order and the best opposed one mostly lie within a few meV, so a difference this large probably comes from another filling of the 4f orbitals. So the order is in doubt.", "Beside the open 4f shell of trivalent Ce, the gap in r²SCAN+rVV10 usually opens at the 4f levels, and one of this size was typically a third of HSE06's in our tests."]}}